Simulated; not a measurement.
{"formula": "Bi2MnTe4", "space_group": "R-3m", "property": "the optical frequencies, with the atoms that move in each", "method": {"name": "lattice dynamics at Γ, starting from the crystal as relaxed in r²SCAN", "program": "our DFT code", "run_in": "r²SCAN", "as_run": ["Our DFT code calculated the vibrations at Γ from displacements in r²SCAN, for the relaxed crystal, in its magnetic order."], "in_general": "The harmonic frequencies at the zone centre of the primitive cell are calculated in the ground state's own method and magnetic order, for a metal or an insulator. They leave out the longitudinal shift, anharmonicity and the rest of the zone, so they can't show that a crystal is stable. Against 15 or more crystals' measurements, r²SCAN's and HSE06's highest frequency was typically 2 or 3% off, more if soft. Our DFT code gives the force constants, or VASP the forces on displaced atoms, from which our own scripts take them. The scripts impose the crystal's symmetry and the acoustic sum rule, and find the modes."}, "notes": ["Our DFT code calculated the vibrations at Γ from displacements in r²SCAN, for the relaxed crystal, in its magnetic order."], "structure": {"cell": {"a": 4.337, "c": 42.743}, "sites": [["Bi", "6c", 0, 0, 0.42], ["Mn", "3a", 0, 0, 0], ["Te", "6c", 0, 0, 0.1271], ["Te", "6c", 0, 0, 0.2969]], "relaxed_in": "r²SCAN", "starting_structure": "a measured one from the Crystallography Open Database"}, "values": {"lowest_optical_vibration_at_Γ_in_cm⁻¹": 26, "highest_vibration_at_Γ_without_the_longitudinal_shift_in_cm⁻¹": 155}, "notes_on_the_results": {"notes": ["Optical vibrations at Γ in cm⁻¹, each with the element that has the largest share of its kinetic energy: 26 (×2, 63% Bi), 44 (53% Bi), 52 (×2, 55% Te), 65 (×2, 80% Te), 85 (80% Te), 91 (×2, 55% Te), 107 (×2, 83% Te), 118 (100% Te), 123 (×2, 56% Mn), 137 (41% Te), 150 (53% Te), 155 (50% Mn). In a polar crystal these are the transverse frequencies.", "Each element's frequency in cm⁻¹, if one of its atoms moved in every primitive cell, all in step, with the other atoms held, as a root mean square over sites and directions: Bi 76, Mn 119 and Te 90. The root mean square of all the frequencies at Γ, with the three acoustic ones as zero, is 91 cm⁻¹."]}, "run_times": {"this_calculation": ["Our DFT code, r²SCAN finite-difference Γ-point phonons with their ground state, 2 runs (14 atoms, spin-polarised): 4.3 min (49 k-points) and 27 min (256 k-points) on 16 vCPUs."]}}